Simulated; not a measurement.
{"film": "amorphous In–Ga–Zn oxide (In:Ga:Zn = 1:2:1)", "defect": "one added F", "series": "Added F atoms in amorphous In–Ga–Zn oxide (In:Ga:Zn = 1:2:1), from site to site", "method": "Plane-wave PAW DFT in our DFT code, at the one k-point (¼, ¼, ¼) and at the film's own fixed lattice. r²SCAN found the structures, with the middle of a smooth cutoff at 330 eV in the searches and then at 540 eV. HSE06, DD-PBE0 and HISS are single points at those structures, at 510 eV. DD-PBE0 has 1/ε∞ = 0.287 of exact exchange, by the film's calculated ε∞, and HISS is a double range-separated hybrid. An even number of electrons was relaxed without spin, and then tested for a lower magnetic state in r²SCAN, but not in the hybrids. \"HSE06, relaxed\" is no single point, but has each structure converged again in HSE06. At each charge DFT relaxed starting structures about the site. Where a first round of those gave a form of the wanted sort, with an even number of electrons, a learned potential proposed more. The lowest form of that sort was taken, which needn't be the lowest in the cell. Where hops were searched, it then settled, step by step, into any lower minimum that it reaches with its charge kept, either over less than 0.2 eV or, if that minimum is no hop away, by a way no higher than its lowest hop. The film wasn't annealed about it. Only the ion F⁻ was searched, between the film's atoms or in the place of an O that it pushes out. The first starts lay within about 3.5 Å of the chosen O, and were followed wherever they relaxed to. A formation energy has the Fermi level at the same method's conduction edge, counts F from ½F₂ at rest, and has Kumagai and Oba's correction for a charge's images. The edges are from a 2×2×2 mesh through Γ. Electrons that spread over more than a quarter of the atoms are the band's, and give no value. Atoms' charges and spins, lengths and harmonic wavenumbers are r²SCAN's, the last with all but the defect's own atoms held. A free energy adds the ideal gases, those atoms' modes and an O₂'s spin states, less the chosen O's three modes for each O of the film that those atoms include or replace, and no other change in the film's vibrations or edges. To see whether the glass itself had relaxed, each of r²SCAN's forms was undone and relaxed, which can miss a gain. A form one hop away wasn't, and may include one. It's the end of a hop that was recorded, and others may end lower. In, Ga and Zn count as bonded to O, F or N within 2.65, 2.35 and 2.5 Å, and to Cl within 0.35 more. Two anions are bonded within 2.1 Å, or 2.3 with Cl. A metal's count of O leaves out an added O₂. Its bond to O is broken or made if it passes that length by 0.15 Å on both sides. Coordinates are in Å from the middle of the defect's anions, or from the O that has most of a lone hole, as are a form's distances to the chosen site and to other forms. The film's change leaves out any atom that is added or taken out, with its bonds.", "film's_making": "The film is modelled by 8 cubic, periodic and stoichiometric cells of 171 atoms, with no surface and no hydrogen of their own. A learned potential cooled each from a melt, at 10 K/ps from 1,900 to 700 K, at no pressure. r²SCAN relaxed the cells to zero pressure, though a cube keeps a shear stress of about 1 GPa, and aged them: it put a vacancy (neutral, and +2) or a proton at each O, or a hydride beside each metal atom, relaxed, undid that and relaxed again, and kept any form that was over 0.04 eV lower with no O–O or metal–metal bond. A wider search can still find lower ones. A sputtered or ALD film isn't made so, and its structure may differ.", "known_errors": "At 30 sites of ten such defects in three compositions, r²SCAN's search was repeated with up to twice the starts and other random shakes. Of their 55 forms, 51 kept their energy within 0.05 eV. The other four differed by 0.3 to 0.5 eV (20 to 35% of r²SCAN's mean gap), two each way, so a search can miss a lower form. In cells four times as large, relaxed again in r²SCAN at the lower cutoff and with no new search, 55 formation energies moved by 0.13 eV, and 39 levels by 0.12 (root mean squares; both about 9% of that gap). Those of charged added O, of two holes and of two trapped electrons moved by up to 0.5. At the same structures, 16 r²SCAN levels differed in VASP by 0.04 eV, and 47 formation energies by 0.08 (root mean squares; 3 and 6% of that gap).", "lab_check": "No energy or level of this defect in an amorphous film was compared with a measurement, so those and their trends with composition are unchecked. In crystals, the enthalpies of making ZnF₂ and GaF₃ from their metals' oxides and F₂, with O₂ given off, were compared with measured ones, at 298 K and with r²SCAN's harmonic modes. HSE06's were 2.5% off (0.05 eV for each F; a root mean square), within our bar of 0.2 eV, r²SCAN's and DD-PBE0's 3%, and HISS's 6%. HSE06's gap of amorphous InGaZnO₄ is 21% under measured ones, and DD-PBE0's and HISS's are 8 to 9% over.", "cell": {"atoms": "In18 Ga36 Zn18 O99", "side_Å": 12.86, "film's_density_g/cm³": 5.66}, "site": "cell 1, site 136, an O that was chosen at random, apart from its cell's others", "cell's_gap_eV": {"r²SCAN": 1.49, "HSE06": 2.67, "DD-PBE0": 3.74, "HISS": 3.58, "HSE06, relaxed": 2.74}, "calculated_static_permittivity_in_the_correction": 12.2, "charges": [{"charge": "−1", "starting_structures": "45", "it_is": "a fluoride ion", "its_anions": [{"atom": "F", "its_metals_(and_how_many_O_each_has)": "Ga at 2.11 Å (5 O), Zn at 2.12 Å (3 O), Ga at 2.34 Å (5 O), In at 2.49 Å (6 O)", "Bader_charge_e": -0.82}], "from_the_chosen_site_Å": 4.68, "film's_change": {"furthest_move": "O by 0.99 Å", "move_over_0.5_Å": "2 O", "bonds_broken": "1 Zn–O", "bonds_made": "1 Ga–O"}, "atoms_within_3.5_Å_xyz": "F 0.00 0.00 0.00; Ga -1.00 -1.72 -0.68; Zn 1.32 -0.08 -1.65; Ga -0.38 -0.68 2.20; In -0.28 2.20 1.13; O -1.72 -1.45 1.08; O 0.97 0.73 2.37; O -1.14 2.28 -0.86; O 0.11 -1.45 -2.27; O 1.04 -1.93 1.72; O 2.77 0.16 -0.46; O -2.31 -0.62 -1.62; O -1.70 0.90 2.36; Ga -2.55 1.19 -1.24; In 2.75 -0.56 1.56; O 1.27 2.96 -0.02; O 0.18 -3.29 -0.47; O 1.10 1.33 -2.95", "its_own_atoms'_wavenumbers_cm⁻¹": [322, 279, 231], "formation_energy_eV": {"r²SCAN": -3.05, "HSE06": -2.97, "DD-PBE0": -3.47, "HISS": -3.59, "HSE06, relaxed": -3.01}, "of_which_the_images'_correction_in_r²SCAN_eV": 0.12, "to_add_for_a_free_energy_eV": {"against": "1 bar of F₂", "100 °C": 0.32}}], "note_on_the_runs": "A run of rough relaxations has up to four, with the time of all and the steps of the longest.", "run_times": ["rough r²SCAN relaxations of a search, in our DFT code, 13 runs (171 to 172 atoms): 116 to 2,283 s each on 4 vCPUs (AMD EPYC, Intel Xeon).", "relaxations with a learned potential, and not DFT (172 atoms): 5 s on one shared H100.", "r²SCAN relaxation and single point, in our DFT code (172 atoms): 205 s on 8 vCPUs (AMD EPYC).", "single points in HSE06, DD-PBE0, HISS, with the search for lower states, in our DFT code (172 atoms): 53 s on one H100.", "HSE06 relaxation and single point, in our DFT code (172 atoms): 29 s on one H100.", "r²SCAN force constants by finite differences, in our DFT code, 2 runs (171 to 172 atoms): 166 to 210 s each on 8 vCPUs (AMD EPYC).", "the molecule F₂ in each method, with its modes, in our DFT code (2 atoms): 127 s on 8 vCPUs (AMD EPYC).", "rough r²SCAN relaxations of a search, in our DFT code (171 atoms): 63 s on 8 vCPUs (AMD EPYC).", "r²SCAN relaxation and single point, in our DFT code (171 atoms): 17 s on one H200.", "single points in HSE06, DD-PBE0, HISS, with the search for lower states, in our DFT code (171 atoms): 40 s on one H200.", "HSE06 relaxation and single point, in our DFT code (171 atoms): 20 s on one H200.", "single points in r²SCAN, HSE06, DD-PBE0, HISS, with the search for lower states, in our DFT code (171 atoms): 133 s on one H200.", "single points in HSE06, with the search for lower states, in our DFT code (171 atoms): 36 s on one H200."]}